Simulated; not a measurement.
{"formula": "W2SeS3", "space_group": "Pm", "property": "point defect", "of": {"defect": "S vacancy", "site": ["S", "1b", 0.3274, 0.5, 0.2443]}, "method": {"name": "HSE06 supercell at one k-point, with the atoms held where r²SCAN+rVV10 left them after a search in PBEsol, and corrected for its size", "program": "VASP 6.6.1, with our DFT code for the band gap and the permittivities, our DFT code for the step to the valence-band top, and pydefect 0.10.1 for the correction", "known_error": "Seven anion vacancies' levels were 0.5 eV from measured ones on average. Any check of this hybrid's levels against measurement, here or in the notes, used r²SCAN's step from the supercell's highest filled level to the valence-band top. None was repeated with the hybrid's own step, which is used here. That step is calculated in our DFT code, and is taken to be the same in VASP."}, "notes": ["The remaining notes are on the crystal's structure and ground state.", "The gap in r²SCAN+rVV10 is typically 20 to 30% too narrow, by our tests.", "With spin–orbit coupling a gap in r²SCAN+rVV10 is usually too narrow, so it needn't be nearer the real one than the gap without."], "caution": "Some of these results are doubtful; see the notes after them.", "structure": {"cell": {"a": 5.544, "b": 3.204, "c": 7.343, "beta": 120.31}, "sites": [["W", "1a", 0, 0, 0], ["W", "1b", 0.4943, 0.5, 0.9994], ["Se", "1a", 0.8442, 0, 0.2696], ["S", "1a", 0.5032, 0, 0.758], ["S", "1b", -0.0016, 0.5, 0.7539], ["S", "1b", 0.3274, 0.5, 0.2443]], "relaxed_in": "r²SCAN+rVV10", "starting_structure": "a calculated one from the Open Quantum Materials Database"}, "values": {"host_band_gap_eV": 1.54, "stable_charges": [0, -1], "transition_levels": [{"charges": "0/-1", "above_valence_band_eV": 1.02, "below_conduction_band_eV": 0.52}]}, "ground_state": {"method": "r²SCAN+rVV10", "program": "our DFT code", "energy_above_hull_meV_per_atom": 3, "magnetic_order": "none"}, "notes_on_the_results": {"notes": ["Charges from +2 to −2 were calculated, in a supercell of 48 atoms whose images lie 9.7 Å apart. There, at one mean-value k-point, away from Γ, VASP relaxed eleven defect structures with PBEsol, and then, with r²SCAN+rVV10, the best at each charge that the defect held. A relaxation stops, often at its first step in the second functional, once it is predicted to gain under 4 meV more in the first or 8 meV in the second, and that gain is counted. One that runs out of steps may have up to 50 meV left. The size correction (after Kumagai and Oba) uses a static permittivity of 5.7 to 13.7 by axis. Of three sites it is on the one that is lowest at a charge of +2, by 0.01 and 0.13 eV in PBEsol. Its other charges were started only there, and on another site its levels may differ.", "VASP then ran HSE06 on three of the defect's structures and on the perfect cell, with the atoms held. Those are the states that were stable in r²SCAN or might become so, and the hybrid hasn't tested any other charge. The valence-band top is the perfect cell's highest level, moved by HSE06's own step from its k-point to the true top, and the gap of 1.5 eV is HSE06's by our DFT code. These values leave out spin–orbit coupling, which narrows the ground state's gap by 0.13 eV. The step from the perfect cell's highest filled level to the valence-band top is 0.48 eV, by two HSE06 runs in our DFT code on r²SCAN+rVV10's structures: the perfect supercell at its one k-point, and the crystal's own cell on a k-mesh. Having only one k-point shifts that level, usually downwards through the exact exchange, and counting the step from it cancels that error.", "As the Fermi level rises through the gap, the defect's charge goes from 0 to −1. (0/−1) lies 1.02 eV above the valence-band top and 0.52 eV below the conduction-band bottom. No positive state was found to be stable in the gap.", "Counting from the valence-band top, the study from r²SCAN+rVV10's energies, in the same gap, has (0/−1) at 1.02 eV.", "At a charge of 0, its 3 nearest W (at first 2.41 Å away) move by under 0.05 Å on average. At a charge of −1, with one unpaired electron and 76% of the atoms' spin on two W, its 3 nearest W (at first 2.41 Å away) move by under 0.05 Å on average.", "The remaining notes are on the crystal's structure and ground state.", "The crystal's relaxation moved far from the starting structure."]}, "run_times": {"this_property": ["Our DFT code, r²SCAN single point, 2 runs (6 atoms): 7 s (72 k-points) and 13 s (320 k-points) on 4 vCPUs (AMD EPYC).", "Our DFT code, r²SCAN single point with band energies, 3 runs (6 atoms): from 6 s (180 k-points, bands at 4 k-points) to 18 s (72 k-points, bands at 165 k-points) on 4 vCPUs (AMD EPYC), summing to 33 s.", "Our DFT code, HSE06 single point with band energies (6 atoms, 144 k-points, bands at 3 k-points): 67 s on 16 vCPUs (AMD EPYC).", "Our DFT code, r²SCAN DFPT Γ-point phonons, permittivity and Born charges with their ground state (6 atoms, 140 k-points, further k-points of its own for the field's response): 30 s on 16 vCPUs (AMD EPYC).", "pydefect, finite-size charge corrections, 13 runs: 2 to 3 s each on 4 vCPUs, summing to 31 s.", "Our DFT code, HSE06 single point of the perfect supercell for the step to the valence-band top (48 atoms, 1 k-point): 17 s on 16 vCPUs (Intel Xeon).", "Our DFT code, HSE06 single point with band edges for the step to the valence-band top (6 atoms, 192 k-points): 16 s on 16 vCPUs (Intel Xeon).", "Its runs, timed or not, include those on the perfect crystal, and the semilocal search for the defect's structures."]}}